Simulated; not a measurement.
{"formula": "CaPuO2I", "space_group": "P2_1/m", "property": "orbital make-up of the electronic states", "method": {"name": "r²SCAN+U (U = 1 eV on Pu), with Löwdin's projections of the states", "program": "dft", "known_error": "We haven't tested it with a U on an f shell, and without a U another choice of orbitals often changes a share by 10 to 60% of itself, and typically moves a centre by 0.1 eV, or by 0.3 for an early metal's d and 0.7 for a metal's p."}, "notes": ["The DFT code projects the states on free atoms' orbitals, made orthogonal by Löwdin's method, and our own script averages over energy, so counts and shares are approximate.", "A shell's centre is the mean energy of the middle 80% of its filled states, over all its element's atoms, and its marks are the means around their 10% and 90% points. Its count includes its share of the bonds, so a formally empty shell has one too.", "What a shell has below the lowest energy that is counted, as in the 2s bands of N, O and F, is left out, so its count can be short.", "Energies are from the valence-band top, and states are counted down to −12 eV. A shell may have gaps between its marks, so its centre is a mean and needn't be a level. Weight in a distant band can pull a mark far out, and the centre too.", "The U lowers the filled states of the shell that it acts on and raises the empty ones, so these figures depend on its size.", "In reality the 5f states of Pu are much changed by spin–orbit coupling and by correlation, which are left out, so their figures are only a rough guide.", "The shares of the highest filled and the lowest empty state are means over any states that are degenerate with them. Those within 0.3 eV can differ, since a flatter band nearby can outweigh that state.", "The rest of the states lies in shells that aren't named, such as most elements' outer s, or in no orbital, as between the atoms. Most metals' empty p shells aren't projected on, so their neighbours' counts and shares take in part of that weight.", "The empty d shell of Ca is projected on for the shares, and not for the counts.", "The d shells of Ca and Pu are wide enough to take in part of the neighbours' states, so their weight in the filled states can be too high.", "These states are calculated without spin–orbit coupling, which would split I 5p.", "The remaining notes are on the crystal's structure and ground state.", "With spin–orbit coupling a gap in r²SCAN+U is usually too narrow, so it needn't be nearer the real one than the gap without.", "r²SCAN+U can choose the wrong magnetic order, or give one to a crystal that really has none."], "caution": "The crystal's structure or ground state is in some doubt; see the notes after the results.", "structure": {"cell": {"a": 7.1, "b": 4.243, "c": 7.977, "beta": 104.36}, "sites": [["Ca", "2e", 0.1318, 0.25, 0.4067], ["Pu", "2e", 0.1564, 0.25, 0.9052], ["O", "2e", 0.9736, 0.25, 0.1088], ["O", "2e", 0.9922, 0.25, 0.6352], ["I", "2e", 0.5327, 0.25, 0.263]], "relaxed_in": "r²SCAN+U (U = 1 eV on Pu)", "starting_structure": "a calculated one from the Open Quantum Materials Database"}, "values": {"filled_shells": {"Pu 6d": {"electrons_per_atom": 1.4, "centre_eV": -4.16, "lower_mark_eV": -5.0, "upper_mark_eV": -2.5}, "Pu 5f": {"electrons_per_atom": 5.2, "centre_eV": -0.76, "lower_mark_eV": -3.0, "upper_mark_eV": -0.1}, "O 2p": {"electrons_per_atom": 5.0, "centre_eV": -3.63, "lower_mark_eV": -4.7, "upper_mark_eV": -2.6}, "I 5p": {"electrons_per_atom": 5.4, "centre_eV": -3.61, "lower_mark_eV": -4.6, "upper_mark_eV": -2.7}}, "shares_within_0.3_eV_of_the_valence_band_top_percent": {"Pu 5f": 92, "O 2p": 5, "Pu 6d": 1, "I 5p": 1, "the rest": 1}, "shares_within_0.3_eV_of_the_conduction_band_bottom_percent": {"Pu 5f": 88, "Pu 6d": 4, "O 2p": 4, "Ca 3d": 1, "I 5p": 1, "the rest": 2}, "shares_of_the_highest_filled_state_percent": {"Pu 5f": 89, "O 2p": 8, "Pu 6d": 2, "I 5p": 1, "the rest": 1}, "shares_of_the_lowest_empty_state_percent": {"Pu 5f": 91, "O 2p": 3, "Pu 6d": 3, "Ca 3d": 1, "the rest": 2}}, "ground_state": {"method": "r²SCAN+U", "program": "dft", "energy_above_hull_meV_per_atom": 9, "magnetic_order": "antiferromagnetic"}, "notes_on_the_results": {"notes": ["The remaining notes are on the crystal's structure and ground state.", "The ground state's moments on plutonium are the spins alone, without the orbital moments that spin–orbit coupling brings. The real moments on plutonium, and their order, may be quite different, or they may vanish.", "An order of the f orbitals shifts atoms by up to 0.03 Å, which is averaged out in the structure that is given.", "The electrons with a U may settle in several states, and this is the lowest that a search found in this cell."]}, "run_times": {"this_property": ["r²SCAN+U single point with density of states, 2 runs (20 atoms, 54 k-points, 390-point k-mesh for the density of states, spin-polarised): 1.9 to 4.1 min each on 16 vCPUs.", "Of these, the runs added for the analysis of the shells (methods run: r²SCAN+U) used 30 vCPU-minutes.", "Of these, the runs added for the analysis of the band edges (methods run: r²SCAN+U) used 66 vCPU-minutes.", "A calculation may also rest on runs that weren't added for it."]}}